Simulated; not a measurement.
{"formula": "K3PaSn2S6", "space_group": "C2/m", "property": "self-trapping of a carrier as a small polaron", "of": {"carrier": "hole"}, "method": {"name": "r²SCAN+rVV10 supercell at one k-point, searched from several distortions in PBEsol, with the carrier's self-interaction avoided by taking its energy from an orbital of the distorted, neutral cell and its forces from a run with a twentieth of it", "program": "VASP 6.6.1, with our DFT code for the permittivities", "known_error": "In 34 cases in oxides and halides, of which only three were free holes, it agreed with measurement on whether a carrier traps itself."}, "notes": ["A starting distortion around a single atom was calculated for S, Sn and Pa, and for no other element.", "Only a few of the crystal's bonds and sites were distorted, so a trap elsewhere isn't ruled out.", "The values leave out spin–orbit coupling.", "The remaining notes are on the crystal's structure and ground state.", "Few compounds of Pa have been made, so a missing competing phase is likelier than usual.", "The gap in r²SCAN+rVV10 is typically 20 to 30% too narrow, by our tests.", "With spin–orbit coupling a gap in r²SCAN+rVV10 is usually too narrow, so it needn't be nearer the real one than the gap without."], "structure": {"cell": {"a": 7.24, "b": 12.52, "c": 7.479, "beta": 108.74}, "sites": [["K", "2a", 0, 0, 0], ["K", "4g", 0, 0.3246, 0], ["Pa", "2d", 0, 0.5, 0.5], ["Sn", "4h", 0, 0.1653, 0.5], ["S", "4i", 0.2609, 0, 0.7071], ["S", "8j", 0.2228, 0.3454, 0.7049]], "relaxed_in": "r²SCAN+rVV10", "starting_structure": "a calculated one from the Alexandria database"}, "values": {"trapping_energy_eV": 0.0}, "ground_state": {"method": "r²SCAN+rVV10", "program": "our DFT code", "energy_above_hull_meV_per_atom": 0, "magnetic_order": "none"}, "notes_on_the_results": {"notes": ["The supercell has 48 atoms, and its images lie 11.2 Å apart. In that cell, at one mean-value k-point, away from Γ, VASP relaxed six starting distortions with PBEsol, in which none bound the hole, and then the likeliest of them with r²SCAN+rVV10. In r²SCAN+rVV10, at that k-point, the undistorted cell's highest filled orbital is 44% on S, 29% on Sn and 24% on Pa, counting only what lies within spheres about the atoms.", "No self-trapped hole was found. From the likeliest starting structure it spread too far to count as localised in both functionals, even when the forces that it exerts on the atoms were artificially increased. So the trapping energy is given as 0. A large polaron, wider than the cell, isn't ruled out."]}, "run_times": {"this_property": ["Our DFT code, r²SCAN single point, 2 runs (12 atoms): 7 s (30 k-points) and 18 s (5×5×5 k-mesh) on 4 vCPUs (AMD EPYC).", "Our DFT code, r²SCAN single point with band energies, 2 runs (12 atoms, 30 k-points): 7 s (bands at 56 k-points) and 9 s (bands at 77 k-points) on 16 vCPUs (AMD EPYC).", "Our DFT code, r²SCAN DFPT Γ-point phonons, permittivity and Born charges with their ground state (12 atoms, 84 k-points, 128-point k-mesh for the field's response in a reduced basis, 1,152-point k-mesh for the sum of the electric susceptibility): 14 min on 16 vCPUs (AMD EPYC).", "pydefect, finite-size charge corrections: 3 s on 4 vCPUs (AMD EPYC)."]}}